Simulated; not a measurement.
{"title": "On bare monoclinic ZrO₂(-111), Zn(CH₃)₂ converts the oxide: one Zr atom leaves with CH₃ ligands, and the rest of the reagent stays", "sort": "conversion", "process": "A model of a step in thermal atomic layer etching. Materials and reagents are varied systematically, so this pair needn't be a known or workable etch.", "surface": "bare monoclinic ZrO₂(-111). The reacting atom is one of the top Zr atoms, chosen for its low coordination. It starts with 6 O as neighbours.", "notation": "Each energy is that of its equation's right side less the left, so it's negative where energy is released. What isn't in square brackets is a gas.", "series": [{"series": "On oxides, Zn(CH₃)₂ converts the oxide: a metal atom leaves with CH₃ ligands, and the rest of the reagent stays", "what_changes": "the surface", "here": "bare monoclinic ZrO₂(-111)"}, {"series": "On bare monoclinic ZrO₂(-111), a reagent converts the oxide: one Zr atom leaves with CH₃ ligands, and the rest of the reagent stays", "what_changes": "the reagent", "here": "Zn(CH₃)₂"}], "method": {"slab": "The slab was cut from the bulk crystal, with 3 trilayers, of which the lowest is held. Its back is bare and relaxed. For this record DFT relaxed all but the 36 held atoms of the slab's 108 (Zr₃₆O₇₂), in a periodic cell of 11.97 by 12.18 Å at 114° (1.33 nm²) that is 27.5 Å high.", "dft": "Plane-wave PAW DFT in our DFT code, with a cutoff of 570 eV (around which the plane waves fade out), the Γ point alone, Gaussian smearing of 0.02 eV and a dipole correction. Each gas is one molecule in a box, at the same cutoff. Structures were converged on r²SCAN+rVV10's own forces, to 0.03 eV/Å unless a doubt says otherwise, by our optimiser, in which a learned potential only chooses the next point. Each energy is then a single point with a search for lower electronic states, magnetic ones included. The values in HSE06-D3(BJ), rev-vdW-DF2, RPBE and ωB97M-V are such single points on r²SCAN+rVV10's structures, and not those methods' own minima or saddles. RPBE has no dispersion term, so can put a state that dispersion binds, as it does a large adsorbed molecule, far too high.", "search": "Each changed surface was searched with the potential PET-MAD-S 1.6, learned from r²SCAN without spin, with D3(BJ) added, in 480 relaxations from random starts, short hot dynamics, ligands placed anew and hops of anions. Only forms in which every ligand is whole and bonded to some metal atom or the new centre, and no other metal atom has moved by over 1.6 Å, were counted. Those counts include a deeper search, from new starts and with more moves of anions, for the surface with 2 Zn in place of its Zr atom. Molecules' shapes and spins were searched with the learned potential OrbMol-v2. DFT relaxed the lowest one or few of each, and its own lowest is given. A lower form may exist."}, "known_errors": ["This sort of step hasn't been checked against measurements on surfaces.", "A search with twice the effort and another seed led DFT to a form of one of the changed surfaces over 0.1 eV lower in 11 of 46 repeated cases (by up to 1.33 eV). Those repeats were made without any deeper search. On halides, slabs with 1.5 to 2.1 times the atoms changed 12 cases' energies by 0.076 eV on average (2.1% of their mean size), and by at most 0.22. VASP, on the same structures and where it found the same total moments, changed 26 cases' energies by 0.035 eV on average (1.3% of their mean size), and by at most 0.18. A finer k-mesh changed 24 cases' energies by 0.007 eV on average (0.2% of their mean size), and by at most 0.08.", "With two or more ligands on the atom, one search alone can miss a far lower form. ", "Molecules and crystals passed our check of the changes between like cases, against measured or tabulated enthalpies, which include the vibrations that these energies lack. r²SCAN+rVV10's mean errors, with their shares of the enthalpies' mean size, were 0.17 eV (5%) for 19 sublimations of halides, 0.10 eV (9%) for 13 gaseous dimers and adducts, 0.31 eV (33%) for 9 gas reactions that each exchange two to four F for Cl (half of it from InF₃ alone) and 0.33 eV (35%) for 4 reactions that form gaseous acetylacetonates. In the first two groups its values mostly lie above the enthalpies. On r²SCAN+rVV10's structures the four shares were 4, 8, 50 and 52% in HSE06-D3(BJ); 11, 10, 39 and 46% in rev-vdW-DF2; 43, 42, 41 and 53% in RPBE; 4, 5, 35 and 24% in ωB97M-V.", "Energies are electronic ones, extrapolated to no smearing, with no zero-point, thermal or entropy terms and no spin–orbit coupling. They hold for this slab and coverage, and the slab's size wasn't varied for this case.", "These are differences between minima. No barrier was calculated, nor any decomposition of the ligands, and each gas is the one written molecule, though some would condense or form larger ones.", "A conversion counts from the free reagent and the bare surface, so it includes the binding of all that stays. The merely adsorbed reagent may lie far lower, so a negative value doesn't show that the oxide is etched."], "values": [{"quantity": "energy of the conversion", "definition": "[the starting surface] + 2 Zn(CH₃)₂ → [the surface with 2 Zn in place of its Zr atom] + Zr(CH₃)₄", "eV": {"r²SCAN+rVV10": 4.7, "HSE06-D3(BJ)": 4.77, "rev-vdW-DF2": 5.15, "RPBE": 5.43, "ωB97M-V": 5.04}, "agreement": "The 4 methods with dispersion agree on the sign, and span 0.45 eV, or 10% of r²SCAN+rVV10's value. RPBE, without dispersion, has the same sign as r²SCAN+rVV10."}], "states": {"about": "All of these are r²SCAN+rVV10's, unless a key names another method. An atom's number is its place in the cell, and a bonded neighbour is any atom within about 1.3 times the sum of the covalent radii. A slab's gap and edges are those of the whole thin slab at its k-points, surface states and underside included, so they aren't the material's own. Where a molecule has no bound empty level, its LUMO is a state of its box. The dipole is the whole cell's, and is positive where its positive end is on top. Numbers differ from state to state. Positions are those of the reacting atom, its ligands and their bonded neighbours, or of the atoms around a vacancy, with the vacuum along +z.", "each": [{"state": "the starting surface", "formula": "Zr₃₆O₇₂", "bonded_neighbours_Å": {"Zr99": "O106 1.98, O75 2.00, O96 2.13, O78 2.26, O105 2.27, O102 2.28"}, "bonds_that_tie_it_to_the_surface_Å": {"Zr99": [1.98, 2.0, 2.13, 2.26, 2.27, 2.28]}, "bader_charges_e": {"Zr99": 2.65}, "gap_eV": {"r²SCAN+rVV10": 4.17, "HSE06-D3(BJ)": 5.26}, "band_edges_from_the_vacuum_eV": {"r²SCAN+rVV10": {"highest_filled": -6.88, "lowest_empty": -2.71}, "HSE06-D3(BJ)": {"highest_filled": -7.57, "lowest_empty": -2.31}}, "dipole_e_Å": 0.0, "positions_Å": "O75 -0.26 2.79 12.31; O78 -3.07 3.64 12.66; O96 0.11 5.24 13.88; Zr99 -1.19 3.55 13.91; O102 -2.42 1.66 14.27; O105 -2.34 5.45 14.36; O106 0.34 2.67 14.81"}, {"state": "Zn(CH₃)₂", "formula": "ZnC₂H₆", "bonded_neighbours_Å": {"Zn1": "C2 1.91, C6 1.91"}, "bader_charges_e": {"Zn1": 0.8, "C6": -0.37}}, {"state": "the surface with 2 Zn in place of its Zr atom", "formula": "Zn₂Zr₃₅O₇₂", "other_starts_relaxed_by_dft_lie_higher_by_eV": [0.0, 0.0, 0.01], "bonded_neighbours_Å": {"Zn108": "O96 1.88, O75 1.94, O78 1.94, Zn109 2.82", "Zn109": "O105 1.76, O101 1.80, Zn108 2.82"}, "bonds_that_tie_it_to_the_surface_Å": {"Zn108": [1.88, 1.94, 1.94], "Zn109": [1.76, 1.8]}, "bader_charges_e": {"Zn108": 1.31, "Zn109": 1.2}, "gap_eV": {"r²SCAN+rVV10": 4.03, "HSE06-D3(BJ)": 5.17}, "band_edges_from_the_vacuum_eV": {"r²SCAN+rVV10": {"highest_filled": -6.71, "lowest_empty": -2.68}, "HSE06-D3(BJ)": {"highest_filled": -7.43, "lowest_empty": -2.26}}, "dipole_e_Å": 0.02, "positions_Å": "O75 -0.25 2.49 12.39; O78 -3.08 3.59 12.71; O96 0.05 5.25 13.72; O101 -2.54 1.31 14.58; O105 0.74 2.56 15.06; Zn108 -1.22 4.03 13.05; Zn109 -0.94 2.01 15.00"}, {"state": "Zr(CH₃)₄", "formula": "ZrC₄H₁₂", "bonded_neighbours_Å": {"Zr1": "C2 2.22, C14 2.22, C6 2.22, C10 2.22"}, "bader_charges_e": {"Zr1": 2.2, "C2": -0.52, "C6": -0.52, "C10": -0.52, "C14": -0.52}, "homo_lumo_gap_eV": {"r²SCAN+rVV10": 4.87, "HSE06-D3(BJ)": 5.87}, "positions_Å": "Zr1 8.89 8.48 8.86; C2 8.37 10.13 7.47; H3 7.46 9.90 6.90; H4 8.20 11.07 8.02; H5 9.17 10.31 6.75; C6 10.84 7.61 8.26; H7 10.77 6.52 8.14; H8 11.19 8.03 7.32; H9 11.61 7.80 9.02; C10 7.32 6.92 8.77; H11 7.73 5.96 8.41; H12 6.87 6.74 9.75; H13 6.51 7.20 8.08; C14 9.03 9.27 10.92; H15 8.90 10.36 10.95; H16 8.26 8.83 11.57; H17 10.00 9.04 11.37"}]}, "run_times": ["r²SCAN+rVV10 relaxation in our DFT code, with the learned potential PET-MAD choosing the steps, 5 runs (108 to 109 atoms): 32 to 113 s each on 16 vCPUs (AMD EPYC, Intel Xeon).", "r²SCAN+rVV10 single point in our DFT code, with a search for lower electronic states, 5 runs (108 to 109 atoms): 66 to 149 s each on 16 vCPUs (AMD EPYC, AMD EPYC 9755, Intel Xeon 6975P-C).", "search for low forms with the learned potential PET-MAD and D3(BJ), 3 runs (109 to 111 atoms): 2,020 to 4,330 s each on 16 vCPUs (AMD EPYC, Intel Xeon).", "search for low forms with the learned potential PET-MAD and D3(BJ), 2 runs (108 to 111 atoms): 1,792 to 2,085 s each on 32 vCPUs (AMD EPYC, Intel Xeon).", "rev-vdW-DF2 single point in our DFT code, with a search for lower electronic states, 2 runs (108 to 109 atoms): 32 to 110 s each on 16 vCPUs (AMD EPYC, Intel Xeon).", "RPBE single point in our DFT code, with a search for lower electronic states, 2 runs (108 to 109 atoms): 24 to 39 s each on 16 vCPUs (AMD EPYC).", "HSE06-D3(BJ) single point in our DFT code, with a search for lower electronic states (108 atoms): 20 s on one H200.", "ωB97M-V single point in our DFT code, with a search for lower electronic states (108 atoms): 36 s on one H200.", "search for a molecule's low forms with the learned potential OrbMol-v2, 2 runs (9 to 17 atoms): 13 to 33 s each on 8 vCPUs (AMD EPYC, Intel Xeon).", "r²SCAN+rVV10 relaxation of a molecule in our DFT code, with the learned potential OrbMol-v2 choosing the steps, 2 runs (9 to 17 atoms): 20 to 104 s each on 16 vCPUs (AMD EPYC).", "r²SCAN+rVV10 single point of a molecule in our DFT code, with a search for lower electronic states, 2 runs (9 to 17 atoms): 43 to 111 s each on 8 vCPUs (AMD EPYC).", "rev-vdW-DF2 single point of a molecule in our DFT code, with a search for lower electronic states, 2 runs (9 to 17 atoms): 28 to 59 s each on 8 vCPUs (AMD EPYC).", "RPBE single point of a molecule in our DFT code, with a search for lower electronic states, 2 runs (9 to 17 atoms): 15 to 34 s each on 8 vCPUs (AMD EPYC).", "HSE06-D3(BJ) single point of a molecule in our DFT code, with a search for lower electronic states (9 atoms): 36 s on 8 vCPUs (AMD EPYC).", "a run of our DFT code that needed more memory (9 atoms): 50 s on 8 vCPUs (AMD EPYC).", "ωB97M-V single point of a molecule in our DFT code, with a search for lower electronic states, 2 runs (9 to 17 atoms): 17 to 18 s each on one H200.", "HSE06-D3(BJ) single point in our DFT code, with a search for lower electronic states (109 atoms): 16 s on one H100.", "ωB97M-V single point in our DFT code, with a search for lower electronic states (109 atoms): 45 s on one H100.", "HSE06-D3(BJ) single point of a molecule in our DFT code, with a search for lower electronic states (17 atoms): 13 s on one H200."]}